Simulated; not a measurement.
{"formula": "Mg2C3", "space_group": "Pnnm", "property": "self-trapping of a carrier as a small polaron", "of": {"carrier": "hole"}, "method": {"name": "r²SCAN supercell at one k-point, searched from several distortions in PBEsol, with the carrier's self-interaction avoided by taking its energy from an orbital of the distorted, neutral cell and its forces from a run with a twentieth of it", "program": "VASP 6.6.1, with our DFT code for the permittivities", "known_error": "In 34 cases in oxides and halides, of which only three were free holes, it agreed with measurement on whether a carrier traps itself."}, "notes": ["The supercell has 80 atoms, and its images lie 10.5 Å apart. In that cell, at one mean-value k-point, away from Γ, VASP relaxed three starting distortions with PBEsol, in which none bound the hole, and then the likeliest of them with r²SCAN. In r²SCAN, at that k-point, the undistorted cell's highest filled orbital is 90% on C and 10% on Mg, counting only what lies within spheres about the atoms.", "A starting distortion around a single atom was calculated for C, and for no other element.", "The remaining notes are on the crystal's structure and ground state.", "The gap in r²SCAN is typically 20 to 30% too narrow, by our tests."], "values": {"trapping_energy_eV": 0.0}, "structure": {"cell": {"a": 5.264, "b": 6.401, "c": 3.718}, "sites": [["Mg", "4g", 0.3917, 0.2089, 0], ["C", "2a", 0, 0, 0], ["C", "4g", 0.207, 0.8827, 0]], "relaxed_in": "r²SCAN", "starting_structure": "a calculated one from the Materials Project"}, "ground_state": {"method": "r²SCAN", "program": "our DFT code", "energy_above_hull_meV_per_atom": 59, "magnetic_order": "none"}, "notes_on_the_results": {"notes": ["No self-trapped hole was found. From the likeliest starting structure it spread too far to count as localised in both functionals, even when the forces that it exerts on the atoms were artificially increased. So the trapping energy is given as 0. A large polaron, wider than the cell, isn't ruled out."]}, "run_times": {"this_property": ["Our DFT code, r²SCAN single point (10 atoms, 72 k-points): 3 s on 4 vCPUs (AMD EPYC 9R45).", "Our DFT code, r²SCAN DFPT Γ-point phonons, permittivity and Born charges with their ground state (10 atoms, 120 k-points, further k-points of its own for the field's response): 36 s on 4 vCPUs (AMD EPYC).", "pydefect, finite-size charge corrections, 3 runs: 2 to 3 s each on 4 vCPUs (AMD EPYC), summing to 7 s."]}}